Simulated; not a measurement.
{"title": "Selective deposition: binding and first reactions of SiHCl₃ [trichlorosilane] on bare Si₀.₅Ge₀.₅(100), with buckled dimers (p(2×2))", "notation": "A star marks what is bound to the surface.", "series": [{"series": "Selective deposition: SiHCl₃ [trichlorosilane] on each surface", "what_changes": "the surface"}, {"series": "Selective deposition: each precursor on bare Si₀.₅Ge₀.₅(100), with buckled dimers (p(2×2))", "what_changes": "the precursor"}], "method": {"slab": "The slab was cut from the bulk crystal, with 7 atomic layers and an H-capped back. The lowest 2 layers and their H are held. For this record DFT relaxed all but the 32 held atoms of the slab's 72 (Ge₂₈Si₂₈H₁₆), in a periodic cell of 11.07 by 11.07 Å at 90° (1.22 nm²) that is 27.5 Å high.", "dft": "Plane-wave PAW DFT, with a cutoff of 510 eV (around which the plane waves fade out), a 2×2 mesh of k-points shifted from Γ by 0.5 and 0.5 of a step, Gaussian smearing of 0.01 eV and a dipole correction. Each gas is one molecule in a box, at the same cutoff. Structures were converged on r²SCAN+rVV10's own forces, to 0.03 eV/Å unless a doubt says otherwise, by our optimiser, in which a learned potential only chooses the next point. Each energy is then a single point with a search for lower electronic states, magnetic ones included. The values in HSE06-D3(BJ), optB88-vdW and rev-vdW-DF2 are such single points on r²SCAN+rVV10's structures, and not those methods' own minima or saddles. ωB97M-V was run only where r²SCAN+rVV10 gives the slab a gap of over 1.2 eV in all the states concerned.", "search_for_poses": "Poses of the whole molecule were proposed by the learned potential PET-MAD-S 1.6.0 and another learned potential, from 208 starts and by brief heating. DFT relaxed 7 of the lowest. The bound state is the lowest that stayed whole, of those and of the reactions' own starts, and a lower one may exist.", "search_for_reactions": "The sorts of reaction were chosen by rule, from the molecule's groups and the face's sites. Each was searched with the potential PET-MAD (PET-MAD-S 1.6, learned from r²SCAN without spin), with D3(BJ) added, from many docked starts at a few sites of each kind and from the lowest poses, by climbing from half-made bonds and by driving them. A second search with a learned potential proposed further paths. DFT followed the likeliest paths of the likeliest sorts, going by their tops and by how firmly their products are held. A product is its own path's, and a lower one may lie at another site. A saddle has a negative curvature in DFT, and was followed down on both sides. No barrier was searched for between the gas, the bound state and a path's own start. A lower path, or another reaction altogether, may exist.", "warnings": "The optimiser's points go through the program's interface for dynamics, which can warn of a trajectory's energy whenever the search jumps to an unrelated structure. A real change of electronic state at a given structure shows against its single point, and is then listed as a doubt.", "states": "All of these are r²SCAN+rVV10's, unless a key names another method. An atom's number is its place in the cell, and a bonded neighbour is any atom within about 1.3 times the sum of the covalent radii, which at a saddle can be a mere contact. Energies count from the surface before the step, with any arriving gas far away. An imaginary wavenumber is from DFT's curvature along a direction that the optimiser's model gave, so its size is a lower limit. Bader's charges are left out where their basins were doubtful, and on a slab with covalent bonds between like atoms, where their signs can mislead. Löwdin's are on another scale, and are too positive by the electrons that their orbitals miss, as their mean shows. A slab's gap and edges are those of the whole thin slab at its k-points, surface states and underside included, so they aren't the material's own. Those points omit Γ, so they can overstate even the slab's gap, and serve only to compare states. Where a molecule has no bound empty level, its LUMO is a state of its box. The dipole is the whole cell's, and is positive where its positive end is on top. Lists of vibrations hold the other atoms still, and so can give a smaller imaginary one. Positions are those of the molecule and the atoms that hold it, with the vacuum along +z."}, "known_errors": ["This method's transition states missed our check against measurements: r²SCAN+rVV10 put 18 of 19, mostly of small molecules on silicon and metals, lower against the gas than experiments do, and was off by 0.38 eV on average (76% of their mean size, or 3.7 decades in a rate at 250 °C), and rev-vdW-DF2 by 0.30 eV (59%). A second check judged r²SCAN+rVV10's mean errors by pass marks that we fixed beforehand. Its measurements are mostly of small molecules, and its desorptions mostly of weakly bound ones, near 200 K. The 55 free-energy barriers to desorption from metals were 22% off, mostly too high, which passes, but is no better than guessing one value for all (rev-vdW-DF2 was 30% off, mostly too low, and misses). Without Au and Ag r²SCAN+rVV10's error is 32%, which would miss. The 31 on bare oxides and graphite were 18% off, which passes (rev-vdW-DF2 was 29% off, and misses). The 20 prefactors of desorption were 1.5 decades off, mostly too high, which only just passes, but is no better than guessing one value for all. The 16 free-energy barriers to a first reaction on metals were 26% off, mostly too low, which misses (rev-vdW-DF2 was 26% off, mostly too low, and misses). The 14 free-energy barriers to a layer's decomposition on metals were 51% off, mostly too high, which misses, and is no better than guessing one value for all (rev-vdW-DF2 was 50% off, and misses). The worst was four times too high, in a perfect layer that left its fragments no free site, and 3 more layers gave no value. The 10 chances that a precursor reacts at a collision were 4.2 decades off, too high in 8, which misses, and is no better than guessing one value for all (rev-vdW-DF2 was 4.0 decades off, too high in 8, and misses). About half of those references are our estimates from the dose that saturates a face, whereas the calculation is for its best site. The 12 chances that H₂ or CH₄ reacts at a collision with a metal were 1.6 decades off, too high in 12, which passes (rev-vdW-DF2 was 1.0 decades off, too high in 10, and passes). The 43 full layers' densities were 27% off, which misses. On metals the outcome was right for 42 of 43 molecules that react on heating, and 18 of 27 that leave whole, which misses. Another 5 of its slowest cases hadn't ended. No rate was checked for a precursor of Mo, Ru or Hf, on a native oxide, or for any precursor on a layer.", "In r²SCAN+rVV10, 39 bound states moved by 0.02 eV on average (1% of the binding), and by 0.2 eV at most. The tops of 34 fastest reactions moved by 0.11 eV (11% of the barrier): four were lower by 0.1 to 0.5 eV, and three were higher, the worst by 0.8 and 1.2 eV. Once a slower reaction's top fell by 0.5 eV, which made it the fastest. Both searches share their potentials and their rules for sites, so they can miss the same path.", "Outside the rates, energies are electronic ones, extrapolated to no smearing, with no zero-point, thermal or entropy terms and no spin–orbit coupling. They hold for this slab and coverage, and the slab's size wasn't varied for this case.", "The face is one ideal slab, without steps, defects or impurities other than any that its description names, and it carries one such molecule in each cell.", "These are calculated steps on ideal slabs, and no forecast of whether or where a film grows, even where the methods agree. A rule that we built on such steps called 22 of 50 published cases of selective deposition rightly (44%), where always saying “no selectivity” gets 25."], "doubts": ["The alloy is one random arrangement, with each layer half Ge and every dimer Si–Ge, whereas Ge gathers at a real face.", "Scissions were searched for within a row of dimers. One across the trough between two rows is given only if a pose fell that way, and its top might be lower, as one molecule's was by 0.25 eV."], "binding": {"value": {"quantity": "adsorption energy, which is negative where it binds. With its sign turned it's the barrier to desorption, if none lies in the way of adsorption", "eV": {"r²SCAN+rVV10": -0.45, "HSE06-D3(BJ)": -0.67, "optB88-vdW": -0.51, "rev-vdW-DF2": -0.4}, "agreement": "The slab's 4 methods with dispersion agree on the sign, and span 0.27 eV, or 60% of r²SCAN+rVV10's value."}, "relaxed_poses_above_the_lowest_in_r²SCAN+rVV10_eV": "0.00 (it reacted), 0.01 (it reacted), 0.03 (it reacted), 1.66, 1.67, 1.67, 1.68. These are the relaxations' own energies, before any search for a lower magnetic state.", "held_by": "no bond or hydrogen bond, going by distances", "shortest_distances_Å": {"its Cl to the face's Si": 2.99}, "states": {"the surface alone": {"bonded_neighbours_Å": {"Si53": "Ge46 2.35, Ge45 2.38, Ge50 2.45", "Ge56": "Si51 2.45, Si48 2.50, Ge41 2.52"}, "loewdin_charges_e": {"Si53": 0.29, "Ge56": -0.13, "mean of all atoms": 0.04}, "gap_eV": {"r²SCAN+rVV10": 0.57, "HSE06-D3(BJ)": 0.92}, "band_edges_from_the_vacuum_eV": {"r²SCAN+rVV10": {"highest_filled": -5.3, "lowest_empty": -4.73}, "HSE06-D3(BJ)": {"highest_filled": -5.44, "lowest_empty": -4.52}}, "dipole_e_Å": -0.2}, "the free molecule": {"bonded_neighbours_Å": {"Si73": "H74 1.47, Cl75 2.03, Cl76 2.03, Cl77 2.03", "Cl75": "Si73 2.03", "Cl77": "Si73 2.03"}, "loewdin_charges_e": {"Si73": 1.09, "Cl75": -0.22, "Cl77": -0.22, "mean of all atoms": 0.07}, "homo_lumo_gap_eV": {"r²SCAN+rVV10": 7.45, "HSE06-D3(BJ)": 8.21}}, "the bound molecule": {"bonded_neighbours_Å": {"Si53": "Ge46 2.37, Ge45 2.39, Ge50 2.45", "Ge56": "Si51 2.43, Si48 2.49, Ge41 2.51", "Si73": "H74 1.47, Cl76 2.02, Cl75 2.03, Cl77 2.06", "Cl75": "Si73 2.03", "Cl77": "Si73 2.06"}, "loewdin_charges_e": {"Si53": 0.29, "Ge56": -0.18, "Si73": 1.04, "Cl75": -0.19, "Cl77": -0.16, "mean of all atoms": 0.04}, "gap_eV": {"r²SCAN+rVV10": 0.58, "HSE06-D3(BJ)": 0.95}, "dipole_e_Å": -0.14}}, "vibrations": {"method": "r²SCAN+rVV10, harmonic, with imaginary wavenumbers written as negative", "moving_atoms": "HCl3Si", "zero_point_energy_less_the_reactants_eV": 0.01, "wavenumbers_per_cm": [2288, 778, 769, 600, 558, 471, 243, 177, 171, 71, 54, 42, 35, 23, 16]}, "positions_Å": "Ge41 15.15 3.98 14.04; Ge45 9.60 4.20 13.88; Ge46 12.49 7.07 14.02; Si48 12.55 1.32 13.84; Ge50 8.62 7.86 15.48; Si51 15.96 0.65 14.61; Si53 10.36 6.30 14.73; Ge56 14.24 2.13 15.49; Si73 12.21 4.34 17.32; H74 12.01 3.82 15.96; Cl75 13.96 5.35 17.48; Cl76 12.07 2.88 18.71; Cl77 10.69 5.68 17.64"}, "notes_on_the_binding": ["HSE06-D3(BJ)'s values are less sure, since the program warned of the surface alone and the bound molecule (dispersion reference change)."], "reactions": [{"sort": "scission of its Si–Cl bond", "equation": "SiHCl₃ → SiHCl₂* + Cl*", "reacting_bonds": {"where_the_path's_search_began": "with the molecule's Si brought to a Ge atom bonded to two Ge and one Si, and its Cl to a Si atom bonded to two Ge and one Si, across the bond between those", "bonds_to_form": ["Si73–Ge52", "Cl75–Si49"], "bonds_to_break": ["Si73–Cl75"], "bonds_free_to_break_or_stay": ["Ge52–Si49"]}, "outcome": "One saddle was found on the path.", "values": [{"quantity": "barrier, from the bound molecule to the highest saddle", "eV": {"r²SCAN+rVV10": 0.29, "HSE06-D3(BJ)": 0.37, "optB88-vdW": 0.4, "rev-vdW-DF2": 0.35}, "agreement": "The slab's 4 methods with dispersion span 0.11 eV, or 38% of r²SCAN+rVV10's value."}, {"quantity": "energy of the highest saddle, from the reactants apart", "eV": {"r²SCAN+rVV10": -0.16, "HSE06-D3(BJ)": -0.3, "optB88-vdW": -0.11, "rev-vdW-DF2": -0.05}, "agreement": "The slab's 4 methods with dispersion agree on the sign, and span 0.25 eV, or 156% of r²SCAN+rVV10's value."}, {"quantity": "reaction energy with all the products on the surface, from the reactants apart", "eV": {"r²SCAN+rVV10": -2.1, "HSE06-D3(BJ)": -2.32, "optB88-vdW": -1.95, "rev-vdW-DF2": -1.82}, "agreement": "The slab's 4 methods with dispersion agree on the sign, and span 0.50 eV, or 24% of r²SCAN+rVV10's value."}], "notes": ["In the potential, 3 of the 11 paths that were found reached the product with no saddle.", "HSE06-D3(BJ)'s values are less sure, since the program warned of the surface before the step, the path's start, the saddle and the path's end (dispersion reference change)."], "states": [{"state": "the path's start", "is": "a minimum", "energy_eV": -0.37, "lengths_Å": {"Si73–Ge52": 3.91, "Cl75–Si49": 2.87, "Si73–Cl75": 2.06, "Ge52–Si49": 2.49}, "bonded_neighbours_Å": {"Si49": "Si42 2.34, Ge41 2.38, Ge52 2.49", "Ge52": "Si49 2.49, Ge44 2.52, Ge45 2.55", "Si73": "H74 1.46, Cl76 2.02, Cl77 2.02, Cl75 2.06", "Cl75": "Si73 2.06"}, "loewdin_charges_e": {"Si49": 0.26, "Ge52": -0.14, "Si73": 1.07, "Cl75": -0.15, "mean of all atoms": 0.04}, "gap_eV": {"r²SCAN+rVV10": 0.6, "HSE06-D3(BJ)": 0.96}, "dipole_e_Å": 0.0}, {"state": "the saddle", "is": "a saddle", "energy_eV": -0.16, "lengths_Å": {"Si73–Ge52": 2.96, "Cl75–Si49": 2.4, "Si73–Cl75": 2.18, "Ge52–Si49": 2.45}, "angles_deg": {"Cl75–Si73–Ge52": 81, "Si49–Ge52–Si73": 85, "Si73–Cl75–Si49": 106, "Ge52–Si49–Cl75": 88}, "imaginary_wavenumber_per_cm": 80, "bonded_neighbours_Å": {"Si49": "Si42 2.35, Ge41 2.39, Ge52 2.45, Cl75 2.40", "Ge52": "Si49 2.45, Si73 2.96, Ge44 2.48, Ge45 2.50", "Si73": "H74 1.46, Cl76 2.04, Cl77 2.07, Cl75 2.18, Ge52 2.96", "Cl75": "Si73 2.18, Si49 2.40"}, "loewdin_charges_e": {"Si49": 0.28, "Ge52": -0.16, "Si73": 0.98, "Cl75": -0.07, "mean of all atoms": 0.04}, "gap_eV": {"r²SCAN+rVV10": 0.66, "HSE06-D3(BJ)": 1.03}, "dipole_e_Å": -0.19}, {"state": "the path's end", "is": "a minimum", "energy_eV": -2.1, "lengths_Å": {"Si73–Ge52": 2.36, "Cl75–Si49": 2.08, "Si73–Cl75": 4.09, "Ge52–Si49": 2.45}, "bonded_neighbours_Å": {"Si49": "Cl75 2.08, Si42 2.37, Ge41 2.41, Ge52 2.45", "Ge52": "Si73 2.36, Si49 2.45, Ge44 2.45, Ge45 2.46", "Si73": "H74 1.48, Cl77 2.06, Cl76 2.07, Ge52 2.36", "Cl75": "Si49 2.08"}, "loewdin_charges_e": {"Si49": 0.41, "Ge52": -0.06, "Si73": 0.83, "Cl75": -0.23, "mean of all atoms": 0.04}, "gap_eV": {"r²SCAN+rVV10": 0.7, "HSE06-D3(BJ)": 1.08}, "dipole_e_Å": -0.28}], "vibrations_at_its_top": {"method": "r²SCAN+rVV10, harmonic, with imaginary wavenumbers written as negative", "moving_atoms": "HCl3GeSi2", "zero_point_energy_less_the_reactants_eV": -0.0, "wavenumbers_per_cm": [2284, 801, 639, 538, 475, 372, 363, 351, 269, 211, 198, 194, 170, 154, 113, 92, 86, 49, 41, 18, -79]}, "positions_Å": {"the saddle": "Ge41 4.11 3.99 13.99; Si42 7.05 6.93 13.86; Ge44 6.95 1.50 13.99; Ge45 9.63 4.22 13.85; Si49 6.13 4.98 14.79; Ge52 7.86 3.34 15.38; Si73 7.30 4.14 18.17; H74 6.99 2.71 18.17; Cl75 5.86 5.40 17.14; Cl76 9.21 4.84 18.11; Cl77 6.68 4.71 20.05", "the path's end": "Ge41 4.15 4.00 14.00; Si42 7.04 6.91 13.88; Ge44 6.88 1.44 13.94; Ge45 9.65 4.26 13.80; Si49 6.01 5.13 15.04; Ge52 7.75 3.41 15.11; Si73 8.66 2.95 17.25; H74 7.72 2.57 18.32; Cl75 5.59 5.65 17.02; Cl76 10.01 1.41 17.05; Cl77 9.67 4.63 17.87"}}, {"sort": "a reaction in which its Si–Cl bond parts", "equation": "SiHCl₃ → SiHCl₂* + Cl*", "reacting_bonds": {"where_the_path's_search_began": "as in a pose that reacted while it was relaxed", "bonds_to_form": ["Si73–Ge54", "Cl75–Si55"], "bonds_to_break": ["Si73–Cl75"]}, "outcome": "One saddle was found on the path.", "values": [{"quantity": "barrier, from the bound molecule to the highest saddle", "eV": {"r²SCAN+rVV10": 0.34, "HSE06-D3(BJ)": 0.39, "optB88-vdW": 0.39, "rev-vdW-DF2": 0.35}, "agreement": "The slab's 4 methods with dispersion span 0.05 eV, or 15% of r²SCAN+rVV10's value."}, {"quantity": "energy of the highest saddle, from the reactants apart", "eV": {"r²SCAN+rVV10": -0.11, "HSE06-D3(BJ)": -0.29, "optB88-vdW": -0.13, "rev-vdW-DF2": -0.04}, "agreement": "The slab's 4 methods with dispersion agree on the sign, and span 0.25 eV, or 227% of r²SCAN+rVV10's value."}, {"quantity": "reaction energy with all the products on the surface, from the reactants apart", "eV": {"r²SCAN+rVV10": -2.11, "HSE06-D3(BJ)": -2.36, "optB88-vdW": -2.0, "rev-vdW-DF2": -1.86}, "agreement": "The slab's 4 methods with dispersion agree on the sign, and span 0.50 eV, or 24% of r²SCAN+rVV10's value."}], "notes": ["Where two minima follow each other on the path, the saddle between them wasn't located. They can differ in conformation or in bonding.", "HSE06-D3(BJ)'s values are less sure, since the program warned of the surface before the step, intermediate 1, the saddle and the path's end (dispersion reference change)."], "states": [{"state": "the saddle", "is": "a saddle", "energy_eV": -0.11, "lengths_Å": {"Si73–Ge54": 3.15, "Cl75–Si55": 2.45, "Si73–Cl75": 2.15}, "angles_deg": {"Cl75–Si73–Ge54": 79, "Si73–Cl75–Si55": 108}, "imaginary_wavenumber_per_cm": 129, "bonded_neighbours_Å": {"Ge54": "Si55 2.45, Si43 2.46, Ge46 2.49", "Si55": "Si47 2.34, Si48 2.34, Cl75 2.45, Ge54 2.45", "Si73": "H74 1.47, Cl77 2.04, Cl76 2.04, Cl75 2.15", "Cl75": "Si73 2.15, Si55 2.45"}, "loewdin_charges_e": {"Ge54": -0.19, "Si55": 0.25, "Si73": 0.99, "Cl75": -0.08, "mean of all atoms": 0.04}, "gap_eV": {"r²SCAN+rVV10": 0.66, "HSE06-D3(BJ)": 1.03}, "dipole_e_Å": 0.04}, {"state": "the path's end", "is": "a minimum", "energy_eV": -2.11, "lengths_Å": {"Si73–Ge54": 2.37, "Cl75–Si55": 2.09, "Si73–Cl75": 4.14}, "bonded_neighbours_Å": {"Ge54": "Si73 2.37, Si43 2.41, Si55 2.46, Ge46 2.45", "Si55": "Cl75 2.09, Si47 2.37, Si48 2.37, Ge54 2.46", "Si73": "H74 1.48, Cl77 2.06, Cl76 2.06, Ge54 2.37", "Cl75": "Si55 2.09"}, "loewdin_charges_e": {"Ge54": -0.09, "Si55": 0.39, "Si73": 0.82, "Cl75": -0.24, "mean of all atoms": 0.04}, "gap_eV": {"r²SCAN+rVV10": 0.73, "HSE06-D3(BJ)": 1.11}, "dipole_e_Å": -0.25}]}], "rates": {"about": "Rates are by transition-state theory, from each named method's energies on r²SCAN+rVV10's structures, with a value for each temperature. The spread is the range of the methods' logarithms. rev-vdW-DF2 and optB88-vdW are close kin, so their agreement shows little. Gases are ideal, with their translation, rigid rotation, symmetry number and spin. Calculated vibrations are r²SCAN+rVV10's harmonic ones, of the whole molecule and of the surface's light atoms that it engages. A small imaginary one counts as real, and any under 50 cm⁻¹ is raised to that. Estimated vibrations come from a rule of ours, which turns a gas's rigid motions into soft vibrations and is fitted to calculated ones, so their prefactors are only typical ones. On 919 calculated states, most of them outside that fit, it misses the free energy's thermal part by 12% on average (about 13-fold in a rate at 280 °C), and by far more with bulky ligands, so it's shifted to match a like calculated state where there is one. Every site is taken to cover 0.2 nm², to match the calculated one, to ignore its neighbours and to trap each molecule that strikes it while it's empty. Desorption follows from that by detailed balance. “At once” marks a constant over kT/h, about 10¹³ s⁻¹, where this theory fails and no spread is given. A reaction's rate is how fast an unreacted site is converted for good, if that were its only reaction. A product can fall back until its by-product leaves, or until a further step uses it up, which is assumed to take a second. Only the time that a site spends unreacted is counted, so a rate can exceed that step's. The rate includes the wait for a molecule, so it can't exceed the collisions, and methods that all reach that limit may still differ on the barrier. Tunnelling, other conformers and a weakly bound molecule's free gliding are left out, so the spread isn't the whole error. These are single steps on an ideal face, and not rates of growth.", "celsius": [150, 250, 350, 450], "gas_pressure_Pa": 10, "log10_collisions_with_a_site_per_second": [4.3, 4.3, 4.3, 4.2], "the_whole_molecule": {"vibrations": "calculated", "entropy_of_adsorption_J_per_mol_K_at_250_C_and_1_bar": -151, "desorption": {"log10_prefactor_per_second_at_250_C": 16.0, "arrhenius_activation_energy_eV_at_250_C": {"r²SCAN+rVV10": 0.34, "optB88-vdW": 0.41, "HSE06-D3(BJ)": 0.56}, "log10_rate_constant_per_second": {"r²SCAN+rVV10": [11.9, 12.7, "at once", "at once"], "rev-vdW-DF2": [12.5, "at once", "at once", "at once"], "optB88-vdW": [11.1, 12.1, 12.7, 13.1], "HSE06-D3(BJ)": [9.2, 10.5, 11.4, 12.0], "spread": [3.3, null, null, null]}}, "log10_share_of_sites_taken_if_it_did_not_react": {"r²SCAN+rVV10": [-7.5, -8.4, -8.9, -9.3], "rev-vdW-DF2": [-8.1, -8.9, -9.3, -9.7], "optB88-vdW": [-6.8, -7.8, -8.4, -8.9], "HSE06-D3(BJ)": [-4.9, -6.2, -7.1, -7.7], "spread": [3.2, 2.7, 2.2, 2.0]}}, "reactions": [{"equation": "SiHCl₃ → SiHCl₂* + Cl*", "vibrations": "calculated", "over_its_transition_state_from_the_bound_molecule": {"log10_prefactor_per_second_at_250_C": 11.8, "arrhenius_activation_energy_eV_at_250_C": {"r²SCAN+rVV10": 0.28, "rev-vdW-DF2": 0.34, "optB88-vdW": 0.39, "HSE06-D3(BJ)": 0.36}, "log10_rate_constant_per_second": {"r²SCAN+rVV10": [8.5, 9.1, 9.5, 9.9], "rev-vdW-DF2": [7.8, 8.6, 9.1, 9.5], "optB88-vdW": [7.2, 8.0, 8.7, 9.1], "HSE06-D3(BJ)": [7.5, 8.4, 8.9, 9.3], "spread": [1.3, 1.1, 0.8, 0.8]}}, "log10_reverse_rate_constant_per_second": {"r²SCAN+rVV10": [-10.9, -6.5, -3.5, -1.3], "rev-vdW-DF2": [-8.8, -4.8, -2.1, -0.1], "optB88-vdW": [-9.6, -5.5, -2.6, -0.6], "HSE06-D3(BJ)": [-11.8, -7.2, -4.1, -1.8], "spread": [3.0, 2.4, 2.0, 1.7]}, "log10_chance_that_a_colliding_molecule_reacts_before_it_leaves": {"r²SCAN+rVV10": [-3.4, -3.6, -3.6, -3.7], "rev-vdW-DF2": [-4.7, -4.6, -4.5, -4.7], "optB88-vdW": [-3.9, -4.0, -4.0, -4.1], "HSE06-D3(BJ)": [-1.7, -2.2, -2.5, -2.7], "spread": [3.0, 2.4, 2.0, 2.0]}, "log10_rate_per_site_per_second_if_it_were_the_only_reaction": {"r²SCAN+rVV10": [0.9, 0.7, 0.6, 0.5], "rev-vdW-DF2": [-0.4, -0.3, -0.3, -0.5], "optB88-vdW": [0.4, 0.3, 0.2, 0.1], "HSE06-D3(BJ)": [2.7, 2.1, 1.8, 1.6], "spread": [3.1, 2.4, 2.1, 2.1]}}, {"equation": "SiHCl₃ → SiHCl₂* + Cl*", "vibrations": "calculated and estimated", "over_its_transition_state_from_the_bound_molecule": {"log10_prefactor_per_second_at_250_C": 12.1, "log10_rate_constant_per_second": {"r²SCAN+rVV10": [8.1, 8.8, 9.4, 9.7], "rev-vdW-DF2": [7.8, 8.7, 9.2, 9.6], "optB88-vdW": [7.5, 8.3, 8.9, 9.4], "HSE06-D3(BJ)": [7.4, 8.3, 8.9, 9.4], "spread": [0.7, 0.5, 0.5, 0.3]}}, "log10_rate_per_site_per_second_if_it_were_the_only_reaction": {"r²SCAN+rVV10": [0.5, 0.5, 0.4, 0.4], "rev-vdW-DF2": [-0.3, -0.2, -0.1, -0.3], "optB88-vdW": [0.7, 0.6, 0.5, 0.4], "HSE06-D3(BJ)": [2.6, 2.1, 1.8, 1.6], "spread": [2.9, 2.3, 1.9, 1.9]}}]}, "run_times": ["placing of the adsorbate's starts, by geometry alone: 3 s on 4 vCPUs (AMD EPYC).", "relaxations with a learned potential, and not DFT, 2 runs (77 atoms): 1 to 15 s each on one shared H100.", "anneals by molecular dynamics, and relaxations with a learned potential, and not DFT, 3 runs (77 atoms): 25 to 75 s each on one shared H100.", "search for poses with the learned potential PET-MAD-S 1.6.0 and D3 (77 atoms): 574 s on 16 vCPUs (Intel Xeon).", "r²SCAN+rVV10 relaxation, with the learned potential PET-MAD choosing the steps, 11 runs (72 to 77 atoms): 37 to 585 s each on 16 vCPUs (AMD EPYC, Intel Xeon).", "r²SCAN+rVV10 single point, with a search for lower electronic states, 12 runs (72 to 77 atoms): 101 to 506 s each on 16 vCPUs (AMD EPYC, Intel Xeon).", "r²SCAN+rVV10 relaxation of a molecule in the DFT code, with the learned potential PET-MAD choosing the steps (5 atoms): 26 s on 8 vCPUs (AMD EPYC).", "r²SCAN+rVV10 single point of a molecule in the DFT code, with a search for lower electronic states (5 atoms): 28 s on 8 vCPUs (AMD EPYC).", "search for the step's paths with the learned potential PET-MAD and D3(BJ) (77 atoms): 1,562 s on 16 vCPUs (Intel Xeon).", "first guesses at the step's saddles with the learned potential PET-MAD and D3(BJ) (77 atoms): 207 s on 16 vCPUs (AMD EPYC).", "searches for saddles and their ends with a learned potential, and not DFT, 3 runs (77 atoms): 22 to 226 s each on one shared H100.", "turning groups about their bonds, with no energies: 3 s on 4 vCPUs (Intel Xeon).", "checks of the proposed structures with the learned potential PET-MAD and D3(BJ) (77 atoms): 87 s on 8 vCPUs (AMD EPYC).", "r²SCAN+rVV10 search for saddles and their ends in the DFT code, with the learned potential PET-MAD choosing the steps, 2 runs (77 atoms): 949 to 1,052 s each on 32 vCPUs (AMD EPYC, Intel Xeon).", "rev-vdW-DF2 single point of a molecule in the DFT code, with a search for lower electronic states (5 atoms): 17 s on 8 vCPUs (AMD EPYC).", "optB88-vdW single point of a molecule in the DFT code, with a search for lower electronic states (5 atoms): 17 s on 8 vCPUs (AMD EPYC).", "HSE06-D3(BJ) single point of a molecule in the DFT code, with a search for lower electronic states (5 atoms): 19 s on 8 vCPUs (AMD EPYC).", "rev-vdW-DF2 single point, with a search for lower electronic states, 2 runs (72 to 77 atoms): 91 to 161 s each on 16 vCPUs (AMD EPYC, Intel Xeon).", "optB88-vdW single point, with a search for lower electronic states, 2 runs (72 to 77 atoms): 102 to 296 s each on 16 vCPUs (AMD EPYC, Intel Xeon).", "HSE06-D3(BJ) single point, with a search for lower electronic states, 2 runs (72 to 77 atoms): 394 to 465 s each on 16 vCPUs (AMD EPYC).", "rev-vdW-DF2 single points on 3 structures in the DFT code, with a search for lower electronic states, 2 runs (77 atoms): 225 to 276 s each on 16 vCPUs (AMD EPYC).", "optB88-vdW single points on 3 structures in the DFT code, with a search for lower electronic states, 2 runs (77 atoms): 540 to 599 s each on 16 vCPUs (Intel Xeon).", "HSE06-D3(BJ) single points on 3 structures in the DFT code, with a search for lower electronic states, 2 runs (77 atoms): 1,236 to 1,505 s each on 16 vCPUs (AMD EPYC).", "r²SCAN+rVV10 force constants by finite differences in the DFT code, 7 runs (72 to 77 atoms): 138 to 1,299 s each on 16 vCPUs (AMD EPYC, Intel Xeon).", "r²SCAN+rVV10 force constants by finite differences in the DFT code (5 atoms): 114 s on 8 vCPUs (AMD EPYC)."]}